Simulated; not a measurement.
{"formula": "Ba4SbTe2", "space_group": "I4_1/amd", "property": "plasma frequency and Fermi velocity", "method": {"name": "r²SCAN+rVV10", "program": "The DFT code and BoltzTraP2 26.3.1", "known_error": "In our tests on 28 metals, its plasma frequencies missed the measured ones by 13% in the median and were mostly too high, most of all in the magnets Fe and FeSn, at 1.7 and 2.6 times the measured."}, "notes": ["BoltzTraP2 interpolated the bands from 94 irreducible k-points. The sums over the Fermi surface are at 300 K, without spin–orbit coupling. The plasma frequency is Drude's, unscreened. All electrons are taken to have one mean free path λ, which isn't calculated. Correlations that make electrons heavier are left out.", "These are the figures of the magnetic order that is given, and can change much with that order."], "caution": "Some of these results are doubtful; see the notes after them.", "structure": {"origin_choice": 2, "cell": {"a": 10.911, "c": 10.646}, "sites": [["Ba", "16h", 0, 0.0629, 0.186], ["Sb", "4a", 0, 0.75, 0.125], ["Te", "8d", 0, 0, 0.5]], "relaxed_in": "r²SCAN+rVV10", "starting_structure": "a calculated one from the Alexandria database"}, "values": {"plasma_frequency_eV": 0.67, "rms_fermi_velocity_1e5_m_per_s": 1.89, "resistivity_times_mean_free_path_1e-16_ohm_m2": 215, "lowest_plasma_frequency_eV": 0.64, "highest_plasma_frequency_eV": 0.73, "resistivity_times_mean_free_path_along_best_axis_1e-16_ohm_m2": 185, "resistivity_times_mean_free_path_along_worst_axis_1e-16_ohm_m2": 235, "spin_polarisation_of_current_percent": 46}, "ground_state": {"method": "r²SCAN+rVV10", "program": "dft", "energy_above_hull_meV_per_atom": 115, "magnetic_order": "ferromagnetic"}, "notes_on_the_results": {"notes": ["The plasma frequency is 0.64 eV in the ab plane and 0.73 along c, with a root mean square of 0.67.", "The resistivity times λ is 235 × 10⁻¹⁶ Ω m² in the ab plane and 185 along c, with a harmonic mean of 215.", "The mean plasma frequency is 0.58 eV for the majority spin and 0.35 eV for the minority spin, which add in squares. In these sums the two spins have 0.16 and 0.06 states per eV and atom, with root-mean-square velocities of 1.92 and 1.81 × 10⁵ m/s. With one relaxation time, the current's spin polarisation is 46%, in favour of the majority spin.", "In this method it has few carriers, whose number rests on a slight overlap of the bands, so these figures are only rough.", "The remaining notes are on the crystal's structure and ground state.", "DFT often gives a metal weak moments that the real one lacks, so this one's may not be real."]}, "run_times": {"this_property": ["r²SCAN+rVV10 single point with band energies, 5 runs (14 atoms, 192 k-points, spin-polarised): from 20 s (bands at 18 k-points) to 2.0 min (bands at 320 k-points) on 16 vCPUs (AMD EPYC), summing to 5.2 min.", "BoltzTraP2, band interpolation and Boltzmann transport, 3 runs (14 atoms): from 2 s (10 bands, 40 irreducible k-points) to 3 s (10 bands, 94 irreducible k-points) on 4 vCPUs (AMD EPYC), summing to 8 s.", "Together these used 84 vCPU-minutes."]}}